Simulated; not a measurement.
{"formula": "Pd4SnGe", "space_group": "Pnma", "property": "Bader charges", "method": {"name": "r²SCAN, with Bader's analysis of the density", "program": "our DFT code", "known_error": "In our tests on over 100 crystals, our DFT code's and VASP's mean charges of an element differed by 0.01 e in the median, and by about 0.3 e at most, in perchlorates, where our DFT code's match a calculation with all the electrons."}, "notes": ["Sites are numbered by element in the order of the structure's list, and are given only where an element's atoms differ by 0.05 e or more.", "A Bader charge is not an oxidation state: in a salt it's usually smaller, and in an alloy it also counts how the atoms share the space.", "Our own script averages the atoms' charges, and gives any maximum of the density on a bond between two like atoms of a non-metal or metalloid to those atoms.", "Electrons between the atoms, as in an electride, count as an atom's unless the density has a maximum there.", "The values leave out spin–orbit coupling."], "structure": {"cell": {"a": 6.892, "b": 3.487, "c": 16.105}, "sites": [["Pd", "4c", 0.0107, 0.25, 0.0664], ["Pd", "4c", 0.0529, 0.25, 0.7931], ["Pd", "4c", 0.1295, 0.25, 0.5511], ["Pd", "4c", 0.1277, 0.25, 0.3452], ["Sn", "4c", 0.2578, 0.25, 0.1885], ["Ge", "4c", 0.2517, 0.25, 0.9436]], "relaxed_in": "r²SCAN", "starting_structure": "a calculated one from the Alexandria database"}, "values": {"mean_charges_e": {"Pd": -0.29, "Sn": 0.71, "Ge": 0.45}, "charges_of_unlike_sites_e": {"Pd1": -0.3, "Pd2": -0.31, "Pd3": -0.22, "Pd4": -0.33}, "mean_basin_volumes_Å3": {"Pd": 16.9, "Sn": 16.6, "Ge": 12.6}}, "ground_state": {"method": "r²SCAN", "program": "our DFT code", "energy_above_hull_meV_per_atom": 11, "magnetic_order": "none"}, "run_times": {"this_property": ["Our DFT code, r²SCAN single point with Bader charges (24 atoms, 252 k-points): 54 s on 16 vCPUs (Intel Xeon)."]}}